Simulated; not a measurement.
{"title": "Selective deposition: binding and first reactions of phenol on amorphous Si₃N₄ with 4.3 NH₂ and 4.3 NH per nm²", "notation": "A star marks what is bound to the surface.", "series": [{"series": "Selective deposition: phenol on each surface", "what_changes": "the surface"}, {"series": "Selective deposition: each inhibitor on amorphous Si₃N₄ with 4.3 NH₂ and 4.3 NH per nm²", "what_changes": "the inhibitor"}], "method": {"slab": "The slab was cut from a glass that learned NEP potentials quenched from the melt, and that r²SCAN+rVV10 relaxed to zero stress. Its lower part is held, and the cut bonds there are capped with H. The learned PET-MAD-S 1.6 annealed both the glass and the slab's top, and r²SCAN+rVV10 then chose among several forms. For this record DFT relaxed all but the 39 held atoms of the slab's 105 (Si₃₁N₄₆H₂₈), in a periodic cell of 10.73 by 10.87 Å at 87° (1.16 nm²) that is 30 Å high.", "dft": "Plane-wave PAW DFT, with a cutoff of 540 eV (around which the plane waves fade out), the Γ point alone, Gaussian smearing of 0.01 eV and a dipole correction. Each gas is one molecule in a box, at the same cutoff. Structures were converged on r²SCAN+rVV10's own forces, to 0.03 eV/Å unless a doubt says otherwise, by our optimiser, in which a learned potential only chooses the next point. Each energy is then a single point with a search for lower electronic states, magnetic ones included. The values in HSE06-D3(BJ), optB88-vdW, rev-vdW-DF2 and ωB97M-V are such single points on r²SCAN+rVV10's structures, and not those methods' own minima or saddles.", "search_for_poses": "Poses of the whole molecule were proposed by the learned potential PET-MAD-S 1.6.0 and another learned potential, from 240 starts and by brief heating. DFT relaxed 6 of the lowest. The bound state is the lowest that stayed whole, of those and of the reactions' own starts, and a lower one may exist.", "search_for_reactions": "The sorts of reaction were chosen by rule, from the molecule's groups and the face's sites. Each was searched with the potential PET-MAD (PET-MAD-S 1.6, learned from r²SCAN without spin), with D3(BJ) added, from many docked starts at a few sites of each kind and from the lowest poses, by climbing from half-made bonds and by driving them. A second search with a learned potential proposed further paths. DFT followed the likeliest paths of the likeliest sorts, going by their tops and by how firmly their products are held. A product is its own path's, and a lower one may lie at another site. A saddle has a negative curvature in DFT, and was followed down on both sides. No barrier was searched for between the gas, the bound state and a path's own start. A lower path, or another reaction altogether, may exist.", "warnings": "The optimiser's points go through the program's interface for dynamics, which can warn of a trajectory's energy whenever the search jumps to an unrelated structure. A real change of electronic state at a given structure shows against its single point, and is then listed as a doubt.", "states": "All of these are r²SCAN+rVV10's, unless a key names another method. An atom's number is its place in the cell, and a bonded neighbour is any atom within about 1.3 times the sum of the covalent radii, which at a saddle can be a mere contact. Energies count from the surface before the step, with any arriving gas far away. An imaginary wavenumber is from DFT's curvature along a direction that the optimiser's model gave, so its size is a lower limit. A slab's gap and edges are those of the whole thin slab at its k-points, surface states and underside included, so they aren't the material's own. Where a molecule has no bound empty level, its LUMO is a state of its box. The dipole is the whole cell's, and is positive where its positive end is on top. Lists of vibrations hold the other atoms still, and so can give a smaller imaginary one. Positions are those of the molecule and the atoms that hold it, with the vacuum along +z."}, "known_errors": ["This method's transition states missed our check against measurements: r²SCAN+rVV10 put 18 of 19, mostly of small molecules on silicon and metals, lower against the gas than experiments do, and was off by 0.38 eV on average (76% of their mean size, or 3.7 decades in a rate at 250 °C), and rev-vdW-DF2 by 0.30 eV (59%). A second check judged r²SCAN+rVV10's mean errors by pass marks that we fixed beforehand. Its measurements are mostly of small molecules, and its desorptions mostly of weakly bound ones, near 200 K. The 55 free-energy barriers to desorption from metals were 22% off, mostly too high, which passes, but is no better than guessing one value for all (rev-vdW-DF2 was 30% off, mostly too low, and misses). Without Au and Ag r²SCAN+rVV10's error is 32%, which would miss. The 31 on bare oxides and graphite were 18% off, which passes (rev-vdW-DF2 was 29% off, and misses). The 20 prefactors of desorption were 1.5 decades off, mostly too high, which only just passes, but is no better than guessing one value for all. The 16 free-energy barriers to a first reaction on metals were 26% off, mostly too low, which misses (rev-vdW-DF2 was 26% off, mostly too low, and misses). The 14 free-energy barriers to a layer's decomposition on metals were 51% off, mostly too high, which misses, and is no better than guessing one value for all (rev-vdW-DF2 was 50% off, and misses). The worst was four times too high, in a perfect layer that left its fragments no free site, and 3 more layers gave no value. The 10 chances that a precursor reacts at a collision were 4.2 decades off, too high in 8, which misses, and is no better than guessing one value for all (rev-vdW-DF2 was 4.0 decades off, too high in 8, and misses). About half of those references are our estimates from the dose that saturates a face, whereas the calculation is for its best site. The 12 chances that H₂ or CH₄ reacts at a collision with a metal were 1.6 decades off, too high in 12, which passes (rev-vdW-DF2 was 1.0 decades off, too high in 10, and passes). The 43 full layers' densities were 27% off, which misses. On metals the outcome was right for 42 of 43 molecules that react on heating, and 18 of 27 that leave whole, which misses. Another 5 of its slowest cases hadn't ended. No rate was checked for a precursor of Mo, Ru or Hf, on a native oxide, or for any precursor on a layer.", "In r²SCAN+rVV10, 39 bound states moved by 0.02 eV on average (1% of the binding), and by 0.2 eV at most. The tops of 34 fastest reactions moved by 0.11 eV (11% of the barrier): four were lower by 0.1 to 0.5 eV, and three were higher, the worst by 0.8 and 1.2 eV. Once a slower reaction's top fell by 0.5 eV, which made it the fastest. Both searches share their potentials and their rules for sites, so they can miss the same path.", "Outside the rates, energies are electronic ones, extrapolated to no smearing, with no zero-point, thermal or entropy terms and no spin–orbit coupling. They hold for this slab and coverage, and the slab's size wasn't varied for this case.", "The face is one ideal slab, without steps, defects or impurities other than any that its description names, and it carries one such molecule in each cell.", "These are calculated steps on ideal slabs, and no forecast of whether or where a film grows, even where the methods agree. A rule that we built on such steps called 22 of 50 published cases of selective deposition rightly (44%), where always saying “no selectivity” gets 25.", "The Si₃N₄ slab isn't in its lowest form. The values here count from the slab as it was prepared, unless they say otherwise."], "doubts": ["This is one patch of 1.2 nm² of one glass, whose sites differ from each other and from other patches'. Its top has tetrahedra that share an edge, which may be unusually reactive."], "binding": {"value": {"quantity": "adsorption energy, which is negative where it binds. With its sign turned it's the barrier to desorption, if none lies in the way of adsorption", "eV": {"r²SCAN+rVV10": -1.11, "HSE06-D3(BJ)": -1.19, "optB88-vdW": -1.17, "rev-vdW-DF2": -1.01, "ωB97M-V": -1.09}, "agreement": "The slab's 5 methods with dispersion agree on the sign, and span 0.18 eV, or 16% of r²SCAN+rVV10's value."}, "relaxed_poses_above_the_lowest_in_r²SCAN+rVV10_eV": "0.00, 0.00, 0.03, 0.13, 0.13, 0.18. These are the relaxations' own energies, before any search for a lower magnetic state.", "held_by": "1 hydrogen bond between its H and the face's N and 1 hydrogen bond between its O and the face's H", "shortest_distances_Å": {"its H to the face's N": 1.67, "its O to the face's H": 2.2}, "its_most_stretched_bond": "O–H, by 5%", "states": {"the surface alone": {"bonded_neighbours_Å": {"H95": "N94 1.01", "N97": "H98 1.01, H99 1.01, Si63 1.72"}, "bader_charges_e": {"H95": 0.39, "N97": -1.57}, "gap_eV": {"r²SCAN+rVV10": 3.77, "HSE06-D3(BJ)": 4.4}, "band_edges_from_the_vacuum_eV": {"r²SCAN+rVV10": {"highest_filled": -4.53, "lowest_empty": -0.76}, "HSE06-D3(BJ)": {"highest_filled": -5.15, "lowest_empty": -0.75}}, "dipole_e_Å": 0.48}, "the free molecule": {"bonded_neighbours_Å": {"O106": "H113 0.96, C107 1.36", "H113": "O106 0.96"}, "bader_charges_e": {"O106": -1.15, "H113": 0.58}, "homo_lumo_gap_eV": {"r²SCAN+rVV10": 4.66, "HSE06-D3(BJ)": 5.45}}, "the bound molecule": {"bonded_neighbours_Å": {"H95": "N94 1.01", "N97": "H98 1.01, H99 1.02, Si63 1.76", "O106": "H113 1.01, C107 1.35", "H113": "O106 1.01"}, "bader_charges_e": {"H95": 0.43, "N97": -1.53, "O106": -1.24, "H113": 0.62, "sum over the atoms from the gas": -0.07}, "gap_eV": {"r²SCAN+rVV10": 3.83, "HSE06-D3(BJ)": 4.61}, "dipole_e_Å": 0.24}}, "vibrations": {"method": "r²SCAN+rVV10, harmonic, with imaginary wavenumbers written as negative", "moving_atoms": "C6H9NO", "zero_point_energy_less_the_reactants_eV": 0.06, "wavenumbers_per_cm": [3550, 3464, 3457, 3181, 3178, 3169, 3152, 3144, 2769, 1643, 1623, 1548, 1545, 1513, 1452, 1367, 1311, 1293, 1191, 1177, 1175, 1098, 1066, 1044, 1016, 994, 976, 899, 893, 837, 833, 772, 756, 714, 631, 618, 616, 543, 521, 484, 444, 423, 309, 240, 190, 126, 84, 67, 60, 49, 31]}, "positions_Å": "Si63 1.45 4.24 12.35; N94 6.22 2.80 13.90; H95 5.30 2.95 14.28; N97 1.54 4.98 13.94; H98 1.17 5.92 13.97; H99 1.09 4.41 14.66; O106 4.03 4.64 14.88; C107 4.49 5.70 15.58; C108 3.95 6.98 15.42; C109 4.45 8.04 16.17; C110 5.49 7.85 17.07; C111 6.05 6.58 17.20; C112 5.56 5.51 16.46; H113 3.13 4.85 14.48; H114 3.17 7.14 14.69; H115 4.02 9.03 16.03; H116 5.88 8.68 17.65; H117 6.87 6.42 17.89; H118 5.97 4.51 16.57"}, "reactions": [{"sort": "scission of its O–H bond", "equation": "phenol → OPh* + H*, by O–H scission, opening one of the face's Si–N bonds", "reacting_bonds": {"where_the_path's_search_began": "with the molecule's H brought to an NH bonded to two Si, and its O to a Si atom bonded to four N and one Si, across the bond between those", "bonds_to_form": ["H113–N72", "O106–Si59"], "bonds_to_break": ["O106–H113", "N72–Si59"]}, "outcome": "One saddle was found on the path.", "values": [{"quantity": "barrier, from the bound molecule to the highest saddle", "eV": {"r²SCAN+rVV10": 1.2, "HSE06-D3(BJ)": 1.25, "optB88-vdW": 1.19, "rev-vdW-DF2": 1.13, "ωB97M-V": 1.27}, "agreement": "The slab's 5 methods with dispersion span 0.14 eV, or 12% of r²SCAN+rVV10's value."}, {"quantity": "energy of the highest saddle, from the reactants apart", "eV": {"r²SCAN+rVV10": 0.1, "HSE06-D3(BJ)": 0.07, "optB88-vdW": 0.02, "rev-vdW-DF2": 0.12, "ωB97M-V": 0.18}, "agreement": "The slab's 5 methods with dispersion agree on the sign, and span 0.16 eV, about a value near zero."}, {"quantity": "reaction energy with all the products on the surface, from the reactants apart", "eV": {"r²SCAN+rVV10": -1.45, "HSE06-D3(BJ)": -1.41, "optB88-vdW": -1.52, "rev-vdW-DF2": -1.31, "ωB97M-V": -1.48}, "agreement": "The slab's 5 methods with dispersion agree on the sign, and span 0.21 eV, or 14% of r²SCAN+rVV10's value."}], "states": [{"state": "the path's start", "is": "a minimum", "energy_eV": -0.88, "lengths_Å": {"H113–N72": 1.79, "O106–Si59": 3.39, "O106–H113": 1.0, "N72–Si59": 1.79}, "bonded_neighbours_Å": {"Si59": "N55 1.69, N49 1.71, N50 1.72, N72 1.79, Si69 2.42", "N72": "H90 1.01, Si69 1.78, Si59 1.79", "O106": "H113 1.00, C107 1.35", "H113": "O106 1.00"}, "bader_charges_e": {"Si59": 3.2, "N72": -1.92, "O106": -1.23, "H113": 0.62, "sum over the atoms from the gas": -0.05}, "gap_eV": {"r²SCAN+rVV10": 3.59, "HSE06-D3(BJ)": 4.5}, "dipole_e_Å": 0.36}, {"state": "the saddle", "is": "a saddle", "energy_eV": 0.1, "lengths_Å": {"H113–N72": 1.02, "O106–Si59": 2.34, "O106–H113": 2.26, "N72–Si59": 1.92}, "angles_deg": {"O106–H113–N72": 100, "Si59–N72–H113": 115, "H113–O106–Si59": 67, "N72–Si59–O106": 76}, "imaginary_wavenumber_per_cm": 134, "bonded_neighbours_Å": {"Si59": "N55 1.71, N50 1.73, N49 1.76, N72 1.92, Si69 2.54", "N72": "H113 1.02, H90 1.02, Si69 1.82, Si59 1.92", "O106": "C107 1.32", "H113": "N72 1.02"}, "bader_charges_e": {"Si59": 3.16, "N72": -1.67, "O106": -1.29, "H113": 0.43, "sum over the atoms from the gas": -0.38}, "gap_eV": {"r²SCAN+rVV10": 3.82, "HSE06-D3(BJ)": 4.38}, "dipole_e_Å": 0.1}, {"state": "the path's end", "is": "a minimum", "energy_eV": -1.45, "lengths_Å": {"H113–N72": 1.01, "O106–Si59": 1.69, "O106–H113": 3.0, "N72–Si59": 3.4}, "bonded_neighbours_Å": {"Si59": "O106 1.69, N55 1.70, N50 1.70, N49 1.71", "N72": "H113 1.01, H90 1.01, Si69 1.70", "O106": "C107 1.35, Si59 1.69", "H113": "N72 1.01"}, "bader_charges_e": {"Si59": 3.24, "N72": -1.55, "O106": -1.44, "H113": 0.38, "sum over the atoms from the gas": -0.49}, "gap_eV": {"r²SCAN+rVV10": 3.61, "HSE06-D3(BJ)": 4.55}, "dipole_e_Å": 0.41}], "vibrations_at_its_top": {"method": "r²SCAN+rVV10, harmonic, with imaginary wavenumbers written as negative", "moving_atoms": "C6H9NOSi", "zero_point_energy_less_the_reactants_eV": 0.03, "wavenumbers_per_cm": [3494, 3416, 3364, 3320, 3180, 3151, 3147, 3128, 3123, 1624, 1586, 1570, 1505, 1475, 1355, 1319, 1295, 1181, 1173, 1143, 1089, 1049, 1038, 1005, 988, 985, 971, 948, 885, 846, 831, 778, 772, 721, 677, 651, 633, 626, 560, 543, 537, 532, 471, 432, 429, 353, 314, 249, 138, 94, 79, 38, 25, -91]}, "positions_Å": {"the saddle": "N49 11.14 7.07 11.86; N50 11.62 9.74 11.79; N55 8.98 8.78 12.14; Si59 10.61 8.58 12.59; Si69 13.02 9.40 12.70; N72 11.99 8.53 13.93; H90 12.34 7.60 14.16; O106 9.55 9.32 14.53; C107 9.86 9.57 15.78; C108 9.59 10.84 16.36; C109 9.92 11.13 17.67; C110 10.55 10.17 18.47; C111 10.81 8.92 17.94; C112 10.47 8.61 16.62; H113 11.77 9.03 14.79; H114 9.07 11.57 15.75; H115 9.69 12.10 18.08; H116 10.82 10.40 19.49; H117 11.27 8.15 18.55; H118 10.64 7.61 16.23", "the path's end": "N49 11.09 7.08 11.77; N50 11.60 9.69 12.20; N55 8.84 8.85 12.37; Si59 10.48 8.46 12.57; Si69 13.08 9.34 13.07; N72 13.17 8.69 14.64; H90 12.98 7.71 14.78; O106 10.50 7.94 14.18; C107 10.04 8.60 15.26; C108 9.84 9.98 15.27; C109 9.35 10.60 16.42; C110 9.07 9.86 17.56; C111 9.27 8.48 17.54; C112 9.75 7.85 16.40; H113 12.89 9.24 15.44; H114 10.06 10.57 14.38; H115 9.18 11.67 16.42; H116 8.69 10.34 18.45; H117 9.06 7.89 18.42; H118 9.91 6.78 16.37"}}, {"sort": "condensation of its O–H with the face's N–H group", "equation": "NH₂* + phenol → OPh* + NH₃", "reacting_bonds": {"where_the_path's_search_began": "in place of an NH₂ bonded to one Si, with the molecule's hydrogen going straight to the NH₂", "bonds_to_form": ["H113–N103", "Si71–O106"], "bonds_to_break": ["O106–H113"], "bonds_free_to_break_or_stay": ["Si71–N103"]}, "outcome": "Two saddles were found on the path.", "values": [{"quantity": "barrier, from the bound molecule to the highest saddle", "eV": {"r²SCAN+rVV10": 1.25, "HSE06-D3(BJ)": 1.25, "optB88-vdW": 1.16, "rev-vdW-DF2": 1.13, "ωB97M-V": 1.29}, "agreement": "The slab's 5 methods with dispersion span 0.16 eV, or 13% of r²SCAN+rVV10's value."}, {"quantity": "energy of the highest saddle, from the reactants apart", "eV": {"r²SCAN+rVV10": 0.14, "HSE06-D3(BJ)": 0.07, "optB88-vdW": 0.0, "rev-vdW-DF2": 0.12, "ωB97M-V": 0.19}, "agreement": "The slab's 5 methods with dispersion span 0.19 eV, or 136% of r²SCAN+rVV10's value."}, {"quantity": "reaction energy with all the products on the surface, from the reactants apart", "eV": {"r²SCAN+rVV10": -1.25, "HSE06-D3(BJ)": -1.3, "optB88-vdW": -1.33, "rev-vdW-DF2": -1.17, "ωB97M-V": -1.28}, "agreement": "The slab's 5 methods with dispersion agree on the sign, and span 0.16 eV, or 13% of r²SCAN+rVV10's value."}, {"quantity": "reaction energy with the by-product in the gas, from the reactants apart", "eV": {"r²SCAN+rVV10": -0.73, "HSE06-D3(BJ)": -0.76, "optB88-vdW": -0.79, "rev-vdW-DF2": -0.69, "ωB97M-V": -0.78}, "agreement": "The slab's 5 methods with dispersion agree on the sign, and span 0.10 eV, or 14% of r²SCAN+rVV10's value."}, {"quantity": "desorption energy of the by-product, which includes the surface's relaxation afterwards, with no barrier searched for", "eV": {"r²SCAN+rVV10": 0.51, "HSE06-D3(BJ)": 0.54, "optB88-vdW": 0.54, "rev-vdW-DF2": 0.48, "ωB97M-V": 0.51}, "agreement": "The slab's 5 methods with dispersion agree on the sign, and span 0.06 eV, or 12% of r²SCAN+rVV10's value."}], "states": [{"state": "saddle 1", "is": "a saddle", "energy_eV": 0.14, "lengths_Å": {"H113–N103": 1.03, "Si71–O106": 2.37, "O106–H113": 1.81, "Si71–N103": 1.87}, "angles_deg": {"O106–H113–N103": 117, "Si71–N103–H113": 105, "H113–O106–Si71": 67, "N103–Si71–O106": 70}, "imaginary_wavenumber_per_cm": 92, "bonded_neighbours_Å": {"Si71": "N66 1.73, N70 1.75, N103 1.87, N58 1.87", "N103": "H105 1.02, H113 1.03, H104 1.03, Si71 1.87", "O106": "C107 1.31", "H113": "N103 1.03"}, "bader_charges_e": {"Si71": 3.15, "N103": -1.4, "O106": -1.3, "H113": 0.49}, "gap_eV": {"r²SCAN+rVV10": 3.39, "HSE06-D3(BJ)": 3.87}, "dipole_e_Å": 0.07}, {"state": "the path's end", "is": "a minimum", "energy_eV": -1.25, "lengths_Å": {"H113–N103": 1.02, "Si71–O106": 1.66, "O106–H113": 2.32, "Si71–N103": 3.98}, "bonded_neighbours_Å": {"Si71": "O106 1.66, N66 1.73, N70 1.77, N58 1.78", "N103": "H105 1.01, H113 1.02, H104 1.02", "O106": "C107 1.36, Si71 1.66", "H113": "N103 1.02"}, "bader_charges_e": {"Si71": 3.21, "N103": -1.12, "O106": -1.44, "H113": 0.37}, "gap_eV": {"r²SCAN+rVV10": 3.74, "HSE06-D3(BJ)": 4.45}, "dipole_e_Å": 0.39}, {"state": "the surface after the step", "is": "a minimum", "lengths_Å": {"Si71–O106": 1.66}, "bonded_neighbours_Å": {"Si71": "O106 1.66, N66 1.73, N70 1.77, N58 1.78", "O106": "C107 1.36, Si71 1.66"}, "bader_charges_e": {"Si71": 3.21, "O106": -1.44}, "gap_eV": {"r²SCAN+rVV10": 3.88, "HSE06-D3(BJ)": 4.57}, "band_edges_from_the_vacuum_eV": {"r²SCAN+rVV10": {"highest_filled": -4.87, "lowest_empty": -1.0}, "HSE06-D3(BJ)": {"highest_filled": -5.5, "lowest_empty": -0.92}}, "dipole_e_Å": 0.26}]}], "rates": {"about": "Rates are by transition-state theory, from each named method's energies on r²SCAN+rVV10's structures, with a value for each temperature. The spread is the range of the methods' logarithms. rev-vdW-DF2 and optB88-vdW are close kin, so their agreement shows little. Gases are ideal, with their translation, rigid rotation, symmetry number and spin. Calculated vibrations are r²SCAN+rVV10's harmonic ones, of the whole molecule and of the surface's light atoms that it engages. A small imaginary one counts as real, and any under 50 cm⁻¹ is raised to that. Estimated vibrations come from a rule of ours, which turns a gas's rigid motions into soft vibrations and is fitted to calculated ones, so their prefactors are only typical ones. On 919 calculated states, most of them outside that fit, it misses the free energy's thermal part by 12% on average (about 13-fold in a rate at 280 °C), and by far more with bulky ligands, so it's shifted to match a like calculated state where there is one. Every site is taken to cover 0.2 nm², to match the calculated one, to ignore its neighbours and to trap each molecule that strikes it while it's empty. Desorption follows from that by detailed balance. “At once” marks a constant over kT/h, about 10¹³ s⁻¹, where this theory fails and no spread is given. A reaction's rate is how fast an unreacted site is converted for good, if that were its only reaction. A product can fall back until its by-product leaves, or until a further step uses it up, which is assumed to take a second. Only the time that a site spends unreacted is counted, so a rate can exceed that step's. The rate includes the wait for a molecule, so it can't exceed the collisions, and methods that all reach that limit may still differ on the barrier. Tunnelling, other conformers and a weakly bound molecule's free gliding are left out, so the spread isn't the whole error. These are single steps on an ideal face, and not rates of growth.", "celsius": [150, 250, 350, 450], "gas_pressure_Pa": 10, "log10_collisions_with_a_site_per_second": [4.4, 4.4, 4.3, 4.3], "the_whole_molecule": {"vibrations": "calculated", "entropy_of_adsorption_J_per_mol_K_at_250_C_and_1_bar": -184, "desorption": {"log10_prefactor_per_second_at_250_C": 17.8, "arrhenius_activation_energy_eV_at_250_C": {"r²SCAN+rVV10": 1.01, "rev-vdW-DF2": 0.92, "optB88-vdW": 1.07, "HSE06-D3(BJ)": 1.09, "ωB97M-V": 1.0}, "log10_rate_constant_per_second": {"r²SCAN+rVV10": [5.7, 8.0, 9.6, 10.7], "rev-vdW-DF2": [6.8, 8.9, 10.3, 11.3], "optB88-vdW": [5.0, 7.5, 9.1, 10.3], "HSE06-D3(BJ)": [4.8, 7.3, 8.9, 10.1], "ωB97M-V": [5.9, 8.2, 9.7, 10.8], "spread": [2.0, 1.6, 1.4, 1.2]}}, "log10_share_of_sites_taken_if_it_did_not_react": {"r²SCAN+rVV10": [-1.3, -3.7, -5.2, -6.4], "rev-vdW-DF2": [-2.4, -4.5, -6.0, -7.0], "optB88-vdW": [-0.7, -3.1, -4.8, -6.0], "HSE06-D3(BJ)": [-0.5, -2.9, -4.6, -5.8], "ωB97M-V": [-1.5, -3.8, -5.4, -6.5], "spread": [1.9, 1.6, 1.4, 1.2]}}, "reactions": [{"equation": "phenol → OPh* + H*, by O–H scission, opening one of the face's Si–N bonds", "note": "By r²SCAN+rVV10 at 450 °C its product mostly falls back, so its rate rests on the assumed further step, and would be higher if that is quicker.", "vibrations": "calculated", "over_its_transition_state_from_the_bound_molecule": {"log10_prefactor_per_second_at_250_C": 12.7, "arrhenius_activation_energy_eV_at_250_C": {"r²SCAN+rVV10": 1.2, "rev-vdW-DF2": 1.13, "optB88-vdW": 1.18, "HSE06-D3(BJ)": 1.25, "ωB97M-V": 1.27}, "log10_rate_constant_per_second": {"r²SCAN+rVV10": [-1.6, 1.1, 3.0, 4.3], "rev-vdW-DF2": [-0.8, 1.8, 3.6, 4.8], "optB88-vdW": [-1.4, 1.3, 3.1, 4.5], "HSE06-D3(BJ)": [-2.2, 0.6, 2.6, 4.0], "ωB97M-V": [-2.4, 0.5, 2.5, 3.9], "spread": [1.6, 1.3, 1.1, 0.9]}}, "log10_reverse_rate_constant_per_second": {"r²SCAN+rVV10": [-5.7, -2.2, 0.2, 1.9], "rev-vdW-DF2": [-4.2, -1.0, 1.1, 2.7], "optB88-vdW": [-5.5, -2.1, 0.3, 2.0], "HSE06-D3(BJ)": [-4.8, -1.5, 0.8, 2.4], "ωB97M-V": [-6.9, -3.2, -0.7, 1.1], "spread": [2.7, 2.2, 1.8, 1.6]}, "log10_rate_of_first_reaching_its_product_per_site_per_second": {"r²SCAN+rVV10": [-2.9, -2.5, -2.3, -2.0], "rev-vdW-DF2": [-3.2, -2.7, -2.4, -2.2], "optB88-vdW": [-2.1, -1.8, -1.6, -1.5], "HSE06-D3(BJ)": [-2.7, -2.2, -2.0, -1.8], "ωB97M-V": [-3.8, -3.3, -2.9, -2.6], "spread": [1.7, 1.5, 1.3, 1.1]}, "log10_rate_per_site_per_second_if_it_were_the_only_reaction": {"r²SCAN+rVV10": [-2.9, -2.5, -2.6, -3.9], "rev-vdW-DF2": [-3.2, -2.8, -3.6, -4.9], "optB88-vdW": [-2.1, -1.8, -2.1, -3.5], "HSE06-D3(BJ)": [-2.7, -2.2, -2.8, -4.2], "ωB97M-V": [-3.8, -3.3, -3.0, -3.8], "spread": [1.7, 1.5, 1.5, 1.4]}}, {"equation": "NH₂* + phenol → OPh* + NH₃", "vibrations": "calculated and estimated", "over_its_transition_state_from_the_bound_molecule": {"log10_prefactor_per_second_at_250_C": 12.3, "arrhenius_activation_energy_eV_at_250_C": {"r²SCAN+rVV10": 1.25, "rev-vdW-DF2": 1.13, "optB88-vdW": 1.16, "HSE06-D3(BJ)": 1.25, "ωB97M-V": 1.28}, "log10_rate_constant_per_second": {"r²SCAN+rVV10": [-2.5, 0.3, 2.3, 3.7], "rev-vdW-DF2": [-1.1, 1.5, 3.2, 4.5], "optB88-vdW": [-1.5, 1.2, 3.0, 4.3], "HSE06-D3(BJ)": [-2.6, 0.3, 2.2, 3.6], "ωB97M-V": [-2.9, 0.0, 2.0, 3.4], "spread": [1.8, 1.5, 1.2, 1.1]}}, "log10_reverse_rate_constant_per_second": {"r²SCAN+rVV10": [-4.0, -0.7, 1.5, 3.1], "rev-vdW-DF2": [-2.8, 0.2, 2.3, 3.8], "optB88-vdW": [-3.2, -0.1, 2.0, 3.5], "HSE06-D3(BJ)": [-3.7, -0.5, 1.7, 3.3], "ωB97M-V": [-5.0, -1.6, 0.8, 2.5], "spread": [2.2, 1.8, 1.5, 1.3]}, "desorption_of_its_by_product": {"log10_prefactor_per_second_at_250_C": 16.2, "arrhenius_activation_energy_eV_at_250_C": {"r²SCAN+rVV10": 0.45, "rev-vdW-DF2": 0.42, "optB88-vdW": 0.48, "HSE06-D3(BJ)": 0.48, "ωB97M-V": 0.44}, "log10_rate_constant_per_second": {"r²SCAN+rVV10": [10.9, 11.9, 12.6, 13.1], "rev-vdW-DF2": [11.2, 12.2, 12.8, "at once"], "optB88-vdW": [10.5, 11.6, 12.4, 12.9], "HSE06-D3(BJ)": [10.5, 11.6, 12.4, 12.9], "ωB97M-V": [11.0, 12.0, 12.6, 13.1], "spread": [0.7, 0.6, 0.4, null]}}, "log10_chance_that_a_colliding_molecule_reacts_before_it_leaves": {"r²SCAN+rVV10": [-8.2, -7.7, -7.3, -7.0], "rev-vdW-DF2": [-7.9, -7.4, -7.1, -6.8], "optB88-vdW": [-6.5, -6.3, -6.2, -6.0], "HSE06-D3(BJ)": [-7.3, -7.0, -6.7, -6.5], "ωB97M-V": [-8.8, -8.2, -7.7, -7.4], "spread": [2.3, 1.9, 1.5, 1.4]}, "log10_rate_per_site_per_second_if_it_were_the_only_reaction": {"r²SCAN+rVV10": [-3.8, -3.3, -3.0, -2.7], "rev-vdW-DF2": [-3.5, -3.1, -2.8, -2.5], "optB88-vdW": [-2.2, -1.9, -1.8, -1.7], "HSE06-D3(BJ)": [-3.0, -2.6, -2.4, -2.2], "ωB97M-V": [-4.4, -3.8, -3.4, -3.1], "spread": [2.2, 1.9, 1.6, 1.4]}}]}, "run_times": ["placing of the adsorbate's starts, by geometry alone: 4 s on 4 vCPUs (Intel Xeon).", "relaxations with a learned potential, and not DFT, 2 runs (118 atoms): 1 to 55 s each on one shared H100.", "anneals by molecular dynamics, and relaxations with a learned potential, and not DFT, 3 runs (114 to 118 atoms): 13 to 95 s each on one shared H100.", "search for poses with the learned potential PET-MAD-S 1.6.0 and D3 (118 atoms): 1,657 s on 16 vCPUs (AMD EPYC).", "r²SCAN+rVV10 relaxation, with the learned potential PET-MAD choosing the steps, 11 runs (105 to 118 atoms): 36 to 205 s each on 16 vCPUs (AMD EPYC, Intel Xeon).", "r²SCAN+rVV10 single point, with a search for lower electronic states, 14 runs (105 to 118 atoms): 37 to 218 s each on 16 vCPUs (AMD EPYC, Intel Xeon).", "r²SCAN+rVV10 relaxation of a molecule in the DFT code, with the learned potential PET-MAD choosing the steps, 2 runs (4 to 13 atoms): 22 to 80 s each on 8 vCPUs (AMD EPYC, Intel Xeon).", "r²SCAN+rVV10 single point of a molecule in the DFT code, with a search for lower electronic states, 2 runs (4 to 13 atoms): 31 to 78 s each on 8 vCPUs (AMD EPYC, Intel Xeon).", "search for the step's paths with the learned potential PET-MAD and D3(BJ), 2 runs (118 atoms): 3,651 to 6,890 s each on 16 vCPUs (Intel Xeon).", "first guesses at the step's saddles with the learned potential PET-MAD and D3(BJ), 2 runs (118 atoms): 484 to 541 s each on 16 vCPUs (AMD EPYC).", "searches for saddles and their ends with a learned potential, and not DFT, 6 runs (118 atoms): 33 to 316 s each on one shared H100.", "turning groups about their bonds, with no energies, 2 runs: 2 to 3 s each on 4 vCPUs (AMD EPYC).", "checks of the proposed structures with the learned potential PET-MAD and D3(BJ), 2 runs (118 atoms): 143 to 261 s each on 8 vCPUs (AMD EPYC).", "r²SCAN+rVV10 search for saddles and their ends in the DFT code, with the learned potential PET-MAD choosing the steps, 2 runs (118 atoms): 840 to 1,104 s each on 32 vCPUs (Intel Xeon).", "rev-vdW-DF2 single point of a molecule in the DFT code, with a search for lower electronic states, 2 runs (4 to 13 atoms): 13 to 19 s each on 8 vCPUs (AMD EPYC).", "optB88-vdW single point of a molecule in the DFT code, with a search for lower electronic states, 2 runs (4 to 13 atoms): 19 to 59 s each on 8 vCPUs (AMD EPYC, Intel Xeon).", "HSE06-D3(BJ) single point of a molecule in the DFT code, with a search for lower electronic states, 2 runs (4 to 13 atoms): 14 to 35 s each on 8 vCPUs (AMD EPYC).", "ωB97M-V single point of a molecule in the DFT code, with a search for lower electronic states, 2 runs (4 to 13 atoms): 38 to 80 s each on 8 vCPUs (AMD EPYC).", "rev-vdW-DF2 single point, with a search for lower electronic states, 2 runs (105 to 118 atoms): 24 to 81 s each on 16 vCPUs (AMD EPYC, Intel Xeon).", "optB88-vdW single point, with a search for lower electronic states, 2 runs (105 to 118 atoms): 25 to 95 s each on 16 vCPUs (AMD EPYC, Intel Xeon).", "HSE06-D3(BJ) single point, with a search for lower electronic states (105 atoms): 17 s on one H200.", "ωB97M-V single point, with a search for lower electronic states (105 atoms): 24 s on one H200.", "rev-vdW-DF2 single points on 3 structures in the DFT code, with a search for lower electronic states (118 atoms): 154 s on 16 vCPUs (Intel Xeon).", "optB88-vdW single points on 3 structures in the DFT code, with a search for lower electronic states (118 atoms): 117 s on 16 vCPUs (AMD EPYC).", "HSE06-D3(BJ) single points on 3 structures in the DFT code, with a search for lower electronic states (118 atoms): 571 s on 16 vCPUs (Intel Xeon).", "ωB97M-V single points on 3 structures in the DFT code, with a search for lower electronic states (118 atoms): 1,525 s on 16 vCPUs (AMD EPYC).", "r²SCAN+rVV10 search for saddles and their ends in the DFT code, with the learned potential PET-MAD choosing the steps (118 atoms): 822 s on 16 vCPUs (AMD EPYC).", "rev-vdW-DF2 single points on 5 structures in the DFT code, with a search for lower electronic states (118 atoms): 198 s on 16 vCPUs (AMD EPYC).", "optB88-vdW single points on 5 structures in the DFT code, with a search for lower electronic states (118 atoms): 181 s on 16 vCPUs (AMD EPYC).", "HSE06-D3(BJ) single points on 5 structures in the DFT code, with a search for lower electronic states (118 atoms): 665 s on 16 vCPUs (AMD EPYC).", "ωB97M-V single points on 5 structures in the DFT code, with a search for lower electronic states (118 atoms): 4,999 s on 16 vCPUs (Intel Xeon).", "r²SCAN+rVV10 force constants by finite differences in the DFT code, 12 runs (105 to 118 atoms): 147 to 1,352 s each on 16 vCPUs (AMD EPYC, Intel Xeon).", "r²SCAN+rVV10 force constants by finite differences in the DFT code (13 atoms): 401 s on 8 vCPUs (AMD EPYC).", "HSE06-D3(BJ) single point, with a search for lower electronic states (118 atoms): 108 s on 16 vCPUs (AMD EPYC).", "ωB97M-V single point, with a search for lower electronic states (118 atoms): 802 s on 16 vCPUs (Intel Xeon)."]}